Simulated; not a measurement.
{"formula": "Ag5Ga2Al2", "space_group": "C2/m", "property": "orbital make-up of the electronic states", "method": {"name": "r²SCAN, with Löwdin's projections of the states", "program": "our DFT code", "known_error": "In our tests on 61 crystals, our DFT code and VASP agreed within 0.05 eV on a centre and 1 point on a share nine times in ten, but another choice of orbitals often changes a share by 10 to 60% of itself, and typically moves a centre by 0.1 eV, or by 0.3 for an early metal's d and 0.7 for a metal's p."}, "notes": ["Our DFT code projects the states on free atoms' orbitals, made orthogonal by Löwdin's method, and our own script averages over energy, so counts and shares are approximate.", "A shell's centre is the mean energy of the middle 80% of its filled states, over all its element's atoms, and its marks are the means around their 10% and 90% points. Its count includes its share of the bonds, so a formally empty shell has one too.", "Energies are from the Fermi level, and states are counted down to −12 eV, or −17 for Ga 4s, Ga 4p and Al 3p. A shell may have gaps between its marks, so its centre is a mean and needn't be a level. Weight in a distant band can pull a mark far out, and the centre too.", "Densities of states are of both spins, and are converged to about 5%, except beside narrow peaks and in dips. Those at the Fermi level are averaged over about 0.1 eV, so beside a steep edge they take in its tail.", "The rest of the states lies in shells that aren't named, such as most elements' outer s, or in no orbital, as between the atoms. Most metals' empty p shells aren't projected on, so their neighbours' counts and shares take in part of that weight."], "values": {"filled_shells": {"Ag 4d": {"electrons_per_atom": 9.8, "centre_eV": -5.36, "lower_mark_eV": -6.6, "upper_mark_eV": -4.0}, "Ga 4s": {"electrons_per_atom": 1.2, "centre_eV": -6.25, "lower_mark_eV": -10.2, "upper_mark_eV": -1.2}, "Ga 4p": {"electrons_per_atom": 2.3, "centre_eV": -4.1, "lower_mark_eV": -8.6, "upper_mark_eV": -0.7}, "Al 3p": {"electrons_per_atom": 2.4, "centre_eV": -4.15, "lower_mark_eV": -8.1, "upper_mark_eV": -0.8}}, "states_at_the_fermi_level_per_eV_per_atom": 0.28, "mean_states_per_eV_per_atom_in_ranges_from_the_fermi_level": {"−1.5 to 0 eV": 0.29, "−0.3 to 0 eV": 0.29, "0 to 0.3 eV": 0.27, "0 to 1.5 eV": 0.28}, "shares_at_the_fermi_level_percent": {"Ga 4p": 26, "Al 3p": 22, "Ag 4d": 10, "Ga 4s": 9, "the rest": 32}, "states_at_the_fermi_level_per_eV_per_atom_of_its_element": {"Ag 4d": 0.053, "Ga 4s": 0.11, "Ga 4p": 0.33, "Al 3p": 0.29}}, "structure": {"cell": {"a": 14.082, "b": 2.946, "c": 7.581, "beta": 103.48}, "sites": [["Ag", "2a", 0, 0, 0], ["Ag", "4i", 0.1485, 0, 0.535], ["Ag", "4i", 0.3382, 0, 0.7838], ["Ga", "4i", 0.1722, 0, 0.9009], ["Al", "4i", 0.4882, 0, 0.3151]], "relaxed_in": "r²SCAN", "starting_structure": "a calculated one from the Alexandria database"}, "ground_state": {"method": "r²SCAN", "program": "our DFT code", "energy_above_hull_meV_per_atom": 89, "magnetic_order": "none"}, "notes_on_the_results": {"notes": ["Within 1.5 eV of the Fermi level the density of states, per eV and atom and averaged over about 0.1 eV, is highest (0.33) at +1.15 eV. Within 1.5 eV of the Fermi level it is lowest (0.26) at +0.60 eV."]}, "run_times": {"this_property": ["Our DFT code, r²SCAN single point with density of states (9 atoms, 720 k-points, 4,761-point k-mesh for the density of states): 50 s on 16 vCPUs (AMD EPYC)."]}}